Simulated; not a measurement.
{"formula": "Sr2EuSbO6", "space_group": "P2_1/c", "property": "effective masses", "method": {"name": "r²SCAN without spin–orbit coupling or phonons, as the bare bands' conductivity masses, averaged over each edge's carriers at 300 K", "program": "The DFT code and BoltzTraP2 26.3.1", "known_error": "We have no test on magnets or on bands as narrow as its electrons' and holes', whose masses depend strongly on the functional, and whose real carriers often hop as small polarons."}, "notes": ["A carrier's mass is the harmonic mean over directions.", "The distance to the next band is the least at one k-point, among the states within 0.1 eV of the edge.", "A density-of-states mass is that of one band with both spins which would hold as many carriers.", "Spin–orbit coupling on its heavy atoms can change the masses markedly.", "The moments are held in their order, which a real crystal may have lost at 300 K. Another order, even of nearly the same energy, can halve or double a heavy mass.", "Coordinates of k are in the reciprocal axes of the conventional cell.", "The remaining notes are on the crystal's structure and ground state.", "r²SCAN puts Eu's filled 4f levels too high, which narrows the gap of a compound of divalent Eu or closes it, and its volume can be 5% too small. It also binds trivalent Eu too weakly, by about 0.6 eV for each Eu atom beyond its usual error, in our test against measurement.", "Beside the open 4f shell of trivalent Ce, Eu or Yb, the gap in r²SCAN usually opens at the 4f levels, and was 4 to 8 times too narrow in our tests on five oxides.", "r²SCAN can choose the wrong magnetic order, or give one to a crystal that really has none."], "caution": "Some of these results are doubtful; see the notes after them.", "values": {"electron_mass_mₑ": 15, "electron_masses_by_direction_mₑ": {"along b": 7.5, "at 7° from a": 27, "at 7° from the normal to the ab plane": 38}, "electron_density_of_states_mass_mₑ": 12, "effective_density_of_conduction_states_at_300_K_per_cm3": 9.9e+20, "conduction_bottom_at": "near k = (0.5, 0.4, −1)", "distance_to_the_next_conduction_band_of_its_spin_eV": 0.0, "distance_to_the_conduction_bottom_of_the_other_spin_eV": 3.4, "hole_mass_mₑ": 3.2, "hole_masses_by_direction_mₑ": {"along b": 2.6, "at 24° from the normal to the bc plane": 2.8, "at 5° from [10−1]": 4.8}, "hole_density_of_states_mass_mₑ": 1.9, "effective_density_of_valence_states_at_300_K_per_cm3": 6.7e+19, "valence_top_at": "zone-boundary point k = (0.5, 0, −1)", "distance_to_the_next_valence_band_of_its_spin_eV": 0.01, "distance_to_the_valence_top_of_the_other_spin_eV": 0.83}, "structure": {"cell": {"a": 5.86, "b": 5.924, "c": 10.199, "beta": 125.44}, "sites": [["Sr", "4e", 0.2409, 0.0376, 0.7504], ["Eu", "2a", 0, 0, 0], ["Sb", "2d", 0.5, 0, 0.5], ["O", "4e", 0.1884, 0.1961, 0.4587], ["O", "4e", 0.2603, 0.7282, 0.4516], ["O", "4e", 0.3523, 0.0278, 0.2684]], "relaxed_in": "r²SCAN", "starting_structure": "a calculated one from the Open Quantum Materials Database"}, "ground_state": {"method": "r²SCAN", "program": "dft", "energy_above_hull_meV_per_atom": 0, "magnetic_order": "ferromagnetic"}, "notes_on_the_results": {"notes": ["The gap of these bands, 0.57 eV, is well under HSE06's, 3.64, so their edges may be other states than the real ones, or have other shapes.", "The remaining notes are on the crystal's structure and ground state.", "Learned potentials relaxed some other structures of this formula and put them higher, and DFT didn't calculate them, so one may still be lower.", "Its Eu has a moment of about 6 μB, which marks it as trivalent, or nearly so. The real trivalent ion has no moment in its ground state, since its orbital moment, which is left out here, cancels its spin. r²SCAN also puts its one empty majority-spin 4f level at or just above the Fermi level, which closes any real gap or makes it far too narrow."]}, "run_times": {"this_property": ["r²SCAN single point with band energies, 6 runs (20 atoms, 160 k-points, spin-polarised): from 32 s (bands at 1 k-point) to 79 s (bands at 320 k-points) on 16 vCPUs (AMD EPYC), summing to 5.0 min.", "BoltzTraP2, band interpolation and Boltzmann transport (20 atoms, 6 bands, 372 irreducible k-points): 6 s on 4 vCPUs (AMD EPYC).", "Together these used 81 vCPU-minutes."]}}